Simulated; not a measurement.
{"step": "Mo(NH2)F3* → Mo(NH2)F2* + F*", "face": "β-Mo₂N(001)", "about": "Part of a network of reactions for the thermal atomic layer deposition of Mo2N on itself. The slab was cut from the crystal at rev-vdW-DF2's lattice (a = 4.244, c = 7.987 Å), and is 10.3 Å thick, with its lowest 67% of atoms held and Mo and N outermost. In rev-vdW-DF2 it had the lowest surface energy of 12 endings with the film's own formula, of 8 low-index faces that aren't polar, each in its smallest cell. In rev-vdW-DF2's tests of this slab with Cl, CO and an adatom, a finer k-mesh than the energies' moved an energy of adsorption by up to 0.03 eV (1.3%), a wider cell (where the site was the same) by 0.01 eV (0.4%), and more held layers by 0.01 eV (0.6%), where the percentages are of those energies' mean size. In rev-vdW-DF2 3.5% of the bulk crystal's phonon modes are imaginary, down to 125i cm⁻¹, so it may distort, though this slab didn't. By that functional's static energies this ending would take up more N wherever the film is stable, so a lone fragment here binds to a face that would probably be partly covered. Vibrations are taken on a rigid slab, so by the reduced mass the stretch of a bond to one of its N, other than H's, can be a quarter or more too low. The film is taken to be this form of the crystal, though it may grow in another, or be amorphous.", "method": "Plane-wave PAW DFT in our DFT code. rev-vdW-DF2 made the structures and vibrations, from starts that learned potentials proposed, and r²SCAN+rVV10, optB88-vdW and RPBE are single points on those structures. optB88-vdW is close kin to rev-vdW-DF2, so their agreement shows little, and RPBE has no dispersion, so it binds large fragments too weakly. A star marks what is adsorbed. Each fragment is alone in its cell on a clean face, where a film that grows is crowded and rough. Energies are electronic, with no zero-point energy unless they say so. The slab is Mo72N36, with its lowest 72 atoms held, in a cell of 1.08 nm² by 27.5 Å, with a dipole correction. Its k-mesh is 2×2 shifted for structures and 3×3 shifted for energies, which are extrapolated from a Gaussian smearing of 0.2 eV. Each energy had a search for lower electronic states. rev-vdW-DF2's also tested for a magnet, and the other methods have spin only where it found one. Wavenumbers are with the slab held still, so by the reduced mass the stretch of a bond to one of its atoms is too low, by up to about half where that atom is much the lighter. Reactants and products are each at their lowest found, and apart, from runs that aren't among those timed here. Atoms count as bonded within 1.22 times the sum of their covalent radii plus 0.1 Å, and hollows of different stacking aren't told apart.", "search": "The learned potential PET-MAD began 18 scans and 40 guesses with the bonds half made, and refined the lowest, which it also tried at 24 other places. Another learned potential climbed from 32 copies of the lowest tops. DFT tried 4 of the lowest paths, and a lower one may exist. Moves between sites and conformers are taken to be faster than the step. One calculator jumped between all these structures, which is the likely cause of any warning on its trajectory's energy.", "known_errors": ["Against 15 barriers of small molecules on Ru, Rh, Ir and NiAl, derived from measurements (three are those of functionals that match molecular beams, one of them RPBE), the mean absolute error was 0.41 eV (46% of the mean size) in rev-vdW-DF2, 0.50 (55%) in r²SCAN+rVV10, 0.35 (39%) in optB88-vdW and 0.16 (18%) in RPBE. On average rev-vdW-DF2 put the 7 from the gas 0.56 eV (77%) too low, the 5 splittings on the surface 0.29 eV (31%) too low and the 3 recombinations 0.28 eV (22%) too high. In rev-vdW-DF2, 29 differences between them of over 0.2 eV (0.87 on average) were 58% off, and 86% had the right sign. So rev-vdW-DF2 missed our pass mark (0.2 eV and 25%, with differences under 50% off and 85% right in sign). RPBE met it. Trends between faces are barely tested. No measured case had a halogen, a precursor or a large ligand, or was on Mo or a silicide.", "In all 26 whole reactions that were checked against tabulated enthalpies (of metal halides, carbonyls and RuO₄), all four methods put the way from the gaseous precursor to the film too far uphill, by a mean 1.6 to 1.9 eV a molecule (47% to 57% of the mean size). Their spread doesn't show this error, and how it's shared among the steps is unknown.", "A random 162 steps were searched again on PET-MAD alone, about three times as hard and from another seed. In rev-vdW-DF2 its top was over 0.1 eV lower (about 14% of a typical barrier) in 24, and that much higher in 11. Only 10 of the lower ones were converged saddles that lead to the products, and those were at most 0.5 eV lower.", "As a test of the program alone, VASP made r²SCAN+rVV10 single points on the same structures for 1099 steps of smaller fragments without spin. Its barriers differed from our DFT code's by a mean 0.004 eV (0.6% of their mean size), and by at most 0.03."], "outcome": "The top is a saddle that was converged on DFT's forces, with a negative curvature along its mode. DFT relaxations from its two sides gave the structures before and after it. Those could stop at 0.05 eV/Å, so either may be a shelf and no true minimum.", "top_above_the_reactants_eV": {"rev-vdW-DF2": 0.87, "r²SCAN+rVV10": 1.16, "optB88-vdW": 0.9, "RPBE": 0.78, "range": "0.38 eV, 41% of their mean size (0.29 eV without RPBE)"}, "reaction_energy_eV": {"rev-vdW-DF2": 0.37, "r²SCAN+rVV10": 0.65, "optB88-vdW": 0.42, "RPBE": 0.22, "range": "0.43 eV, 104% of their mean size (0.28 eV without RPBE)", "signs": "agree"}, "rates": {"about": "By transition-state theory, at kT/h over the highest in free energy of the top and the two sides, with no tunnelling, diffusion or count of equivalent paths. Where two fragments meet, a constant is per site, and is to be multiplied by both coverages. The adsorbate's atoms vibrate harmonically on a rigid slab, with imaginary modes and those under 50 cm⁻¹ raised to that, which understates the entropy of what is loosely bound.", "°C": [200, 300, 400], "forward": {"rev-vdW-DF2_zero_point_change_to_the_top_eV": -0.03, "rev-vdW-DF2_prefactor_over_the_top_at_300_°C_per_s": "1.5e+13", "log10_rate_constant_per_s": {"rev-vdW-DF2": [4.2, 5.8, 6.9], "r²SCAN+rVV10": [1.1, 3.2, 4.7], "optB88-vdW": [3.8, 5.5, 6.7], "RPBE": [5.1, 6.6, 7.6], "range": [4.0, 3.4, 2.9], "range_without_RPBE": [3.1, 2.6, 2.2]}}, "backward": {"rev-vdW-DF2_zero_point_change_to_the_top_eV": -0.01, "rev-vdW-DF2_prefactor_over_the_top_at_300_°C_per_s": "2.8e+12", "log10_rate_constant_per_s": {"rev-vdW-DF2": [7.3, 8.2, 8.9], "r²SCAN+rVV10": [7.1, 8.1, 8.7], "optB88-vdW": [7.5, 8.3, 9.0], "RPBE": [6.6, 7.6, 8.4], "range": [0.9, 0.7, 0.6], "range_without_RPBE": [0.4, 0.2, 0.3]}}}, "in_rev-vdW-DF2": {"apart": {"Mo(NH2)F3*": "Mo to 4 Mo; F to 1 Mo (×3); N to 1 Mo", "Mo(NH2)F2*": "Mo to 4 Mo; F to 1 Mo; N to 1 Mo", "F*": "F to 1 Mo"}, "along_the_path": {"before": {"eV_against_the_top_on_the_structures_mesh": -0.11, "parting_Mo1–F4_Å": 2.45, "bonded": "Mo to 4 Mo; F to 1 Mo (×2); N to 1 Mo"}, "top": {"eV_against_the_top_on_the_structures_mesh": 0.0, "parting_Mo1–F4_Å": 3.4, "bonded": "Mo to 4 Mo; F to 1 Mo (×2); N to 1 Mo"}, "after": {"eV_against_the_top_on_the_structures_mesh": -0.04, "parting_Mo1–F4_Å": 3.68, "bonded": "Mo to 4 Mo; F to 1 Mo; F to 2 Mo; N to 1 Mo"}}, "at_the_top": {"bonds_to_the_slab_Å": {"Mo1–Mo(s)": [2.47, 2.79, 2.8, 2.84], "F3–Mo(s)": [2.08], "F4–Mo(s)": [2.04], "N5–Mo(s)": [2.12]}, "own_bonds_Å": {"Mo1–F2": 1.92, "Mo1–F3": 2.05, "Mo1–N5": 2.08, "N5–H6": 1.03, "N5–H7": 1.03}, "bader_charge_e": -1.27, "bader_charges_e": {"Mo1": 1.17, "F2": -0.64, "F3": -0.67, "F4": -0.71, "N5": -1.16, "H6": 0.37, "H7": 0.38}, "work_function_eV": {"clean": 4.15, "with_it": 4.93}, "d_band_centre_of_the_bonded_atoms_when_clean_eV": -0.3, "largest_move_of_a_slab_atom_Å": 0.22, "wavenumbers_cm-1": "52i 61 111 146 150 171 184 205 224 358 404 446 467 541 587 604 701 762 1483 3329 3409", "structure_Å": "Mo1 0.00 0.00 1.50; F2 -0.29 0.23 3.37; F3 -1.38 -1.50 1.74; F4 2.72 -2.04 1.47; N5 1.60 1.30 1.77; H6 1.35 2.14 2.31; H7 2.40 0.85 2.22; Mo(s) 1.66 1.40 -0.34; Mo(s) -1.38 -1.59 -0.34; Mo(s) -1.25 1.35 -0.15; Mo(s) 1.59 -1.60 -0.17"}}, "doubts": ["Some of these results are doubtful; see the notes after them."], "notes_on_the_results": {"doubts": ["Mo(NH2)F3* has a moment in r²SCAN+rVV10 that differs from rev-vdW-DF2's by over 2 μB, so that energy may include the slab's own magnetism."]}, "run_times": ["a search for a fragment's poses with the learned potential PET-MAD (115 atoms): 1,162 s on 16 vCPUs (Intel Xeon).", "a search for a step's saddles with the learned potential PET-MAD (115 atoms): 1,550 s on 16 vCPUs (Intel Xeon).", "rev-vdW-DF2 search for a saddle and its ends in our DFT code, with the learned potential PET-MAD choosing the steps, 2 runs (115 atoms): 997 to 1,600 s each on 16 vCPUs (AMD EPYC, Intel Xeon).", "rev-vdW-DF2 relaxation of a slab in our DFT code (108 atoms): 56 s on 16 vCPUs (AMD EPYC).", "rev-vdW-DF2 single point on a slab in our DFT code, with a search for lower electronic states, 3 runs (108 to 115 atoms): 31 to 1,487 s each on 16 vCPUs (AMD EPYC, Intel Xeon).", "r²SCAN+rVV10 single point on a slab in our DFT code, with a search for lower electronic states, 2 runs (108 to 115 atoms): 227 to 282 s each on 16 vCPUs (AMD EPYC, Intel Xeon).", "optB88-vdW single point on a slab in our DFT code, with a search for lower electronic states, 2 runs (108 to 115 atoms): 91 to 95 s each on 16 vCPUs (AMD EPYC, Intel Xeon).", "RPBE single point on a slab in our DFT code, with a search for lower electronic states, 2 runs (108 to 115 atoms): 73 to 122 s each on 16 vCPUs (AMD EPYC, Intel Xeon).", "searches for saddles and their ends with a learned potential, and not DFT (115 atoms): 26 s on one shared H100.", "rev-vdW-DF2 force constants of an adsorbate by finite differences in our DFT code, 2 runs (115 atoms): 1,295 to 2,137 s each on 16 vCPUs (Intel Xeon)."]}